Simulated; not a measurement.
{"molecule": "VCl3(OSiMe3)", "what": "How trichloro(trimethylsiloxo)vanadium ionises, takes up an electron and breaks into ions, in the gas", "formula": "C3H9Cl3OSiV", "ligands": {"OSiMe3": "trimethylsiloxo"}, "about": "Each species is calculated as one molecule in vacuum, in its lowest form found. Molecules are chosen to fill series, and some have never been made.", "series": ["The ions of MCl3(OSiMe3), in the gas", "The ions of VCl3X, in the gas", "Ions by the loss of Cl from MCl3(OSiMe3), in the gas", "Ions by the loss of Cl from VCl3X, in the gas", "Ions by the loss of OSiMe3 from MCl3(OSiMe3), in the gas", "Ions by the loss of X from VCl3X, in the gas"], "method": {"program": "PySCF 2.15.1, with density fitting. Our own code converges most of its orbitals, by direct minimisation, moves the atoms, and does some of its sums in a faster order.", "structures": "Relaxed in ωB97X-D3(BJ) and def2-TZVP (def2-SVP on C and H past 12 atoms), with core potentials beyond Kr, and with diffuse s and p functions for an anion. Differences of its forces gave the harmonic vibrations. Hirshfeld's charges and spins rest on spherical, spin-restricted Hartree–Fock atoms in their ground configurations, with fractional fillings.", "search": "A neutral's shapes, conformers and spins were searched with the learned potential OrbMol-v2, and then with DFT. Each ion was relaxed in its likely spins, first in def2-SVP, from the neutral's structure, from forms that the potential proposed and, with up to 8 atoms, from stretched and bent ones. It's the lowest form that any start reached, even if its bonds changed. Other isomers weren't searched for, and may lie lower.", "energies": "Differences of single points on those structures, with all electrons and scalar relativity (X2C), in x2c-TZVPPall with diffuse s, p and d functions (on H, x2c-TZVPall with a diffuse s). Each electronic state is the lowest found in ωB97X-D3(BJ), and the other methods start from it. Open shells are unrestricted, and so is a singlet where that was found to lower it. The main method is ωB97M-V, whose VV10 term is added after convergence, and B2GP-PLYP is a double hybrid. Each species has the spin that is lowest in ωB97M-V, unless all three other functionals put another lower. PBE0, and r²SCAN more so, tend to spread a hole or an extra electron too widely, which makes such ions too stable. An anion counts only if it holds its electron, in ωB97M-V and at its own structure, since the energy of one that doesn't depends on the basis.", "shared_terms": "Every method's value includes the same spin–orbit shift, from two-component X2C with Boettger's screening, in a split-valence basis, with 30% exact and 70% non-collinear Slater exchange, whose spin part is scaled where a transition metal's spin would otherwise change. In tests that scaling itself lowered a state by up to 0.14 eV (2% of an ionisation energy), and which states had it isn't recorded. The shift can also miss much of a degenerate level's lowering, which matters most in small radicals of heavy metals. Adiabatic values and thresholds are for 0 K, with the same unscaled zero-point energies. Vertical ones have none. An affinity is positive where the anion lies below the neutral.", "neutrals_whose_search_was_refined_in_PBE0-D3(BJ)_in_dft": ["VCl3(OSiMe3)", "VCl3", "OSiMe3"]}, "checks_against_measurements": ["On 24 measured vertical ionisation energies of transition metals' compounds (d⁰ and d¹⁰ halides and oxides, metallocenes and two carbonyls), ωB97M-V is off by a mean of 0.22 eV (2.3%), which passes the limit of 5% that was set beforehand, as do its trends. It had no case like this one, so this counts as unchecked.", "On 23 measured adiabatic ionisation energies of transition metals' compounds (small oxides, carbonyls, Cp compounds and three monofluorides), ωB97M-V is off by a mean of 0.22 eV (2.9%), which passes the limit of 5% that was set beforehand, as do its trends. It had no case like this one, so this counts as unchecked.", "On 36 measured adiabatic electron affinities of transition metals' compounds (mostly oxides and carbonyls, with only two halides), ωB97M-V is off by a mean of 0.20 eV (9.8%), which passes the limit of 12% that was set beforehand, as do its trends. It had no case like this one, so this counts as unchecked.", "On 14 measured vertical detachment energies (two thirds of them of metal halides' closed-shell anions), ωB97M-V is off by a mean of 0.13 eV (2.7%), but that is too few to judge. It gave no value for 1 more. Its mean signed error is -2.0%, and its largest is 0.22 eV. Its differences between related molecules are 17% off, and 5 of the 5 that are clearly not zero have the right sign. The other methods' mean errors are PBE0-D3(BJ) 11.1% on 14, r²SCAN-D4 15.0% on 14, B2GP-PLYP-D3(BJ) 5.4% on 14, CCSD(T) 1.2% on 14.", "On 16 measured thresholds of dissociative ionisation (of halomethanes, three hydrides and three carbonyls), ωB97M-V is off by a mean of 0.25 eV (2.1%), which passes the limit of 3% that was set beforehand, as do its trends. It had no case like this one, so this counts as unchecked.", "Vertical affinities and the other thresholds have no check of their own."], "check_of_the_search": "120 of these molecules, of up to 25 atoms, were drawn at random and calculated again from other starts, with twice the search. Of 63 main-group ones, 59 kept their ionisation energies and adiabatic affinity within 0.05 eV (about 0.5% of an ionisation energy), and in 1 a value changed by over 0.2 eV or only one search found the ion. Of 57 with a transition metal, 54 kept their ionisation energies and adiabatic affinity within 0.05 eV (about 0.5% of an ionisation energy), and in none a value changed by over 0.2 eV or only one search found the ion.", "check_in_a_second_code": "Psi4 1.11 repeated ωB97M-V's single points for 56 small molecules drawn at random, from its own first guess and with no search for the electronic state. Of 99 adiabatic ionisation energies and affinities, 88 agree within 0.02 eV (about 0.2% of an ionisation energy, or 1% of an affinity), and 9 differ by over 0.1 eV. In 8 of those Psi4's total energies are the higher, as they would be if it stopped in a higher state. The median difference is 0.3 meV. ", "doubts": ["Some of these results are doubtful; see the notes after them."], "ionisation": {"vertical_ionisation_energy": {"eV": {"ωB97M-V": 9.02, "PBE0-D3(BJ)": 8.69, "r²SCAN-D4": 8.07, "B2GP-PLYP-D3(BJ)": 7.73}, "agreement": "They agree on its sign, and span 1.29 eV (14% of ωB97M-V's).", "of_which_eV": {"spin–orbit": 0.0}}, "adiabatic_ionisation_energy": {"eV": {"ωB97M-V": 8.5, "PBE0-D3(BJ)": 8.22, "r²SCAN-D4": 7.75, "B2GP-PLYP-D3(BJ)": 7.49}, "agreement": "They agree on its sign, and span 1.01 eV (12% of ωB97M-V's).", "of_which_eV": {"zero-point": 0.01, "spin–orbit": 0.0}}, "the_ion's_relaxation_from_the_neutral's_structure_in_ωB97M-V_eV": -0.54, "the_orbital_that_is_emptied_in_ωB97M-V": {"percent_on": {"V 3d": 68, "Cl 3p": 24, "beyond the free atoms' filled and partly filled shells": 4}, "rms_radius_Å": 1.4, "without_that_electron_it_is_a": "singlet"}}, "attachment": {"vertical_electron_affinity": {"eV": {"ωB97M-V": 2.86, "PBE0-D3(BJ)": 2.62, "r²SCAN-D4": 2.25, "B2GP-PLYP-D3(BJ)": 2.4}, "agreement": "They agree on its sign, and span 0.61 eV (21% of ωB97M-V's).", "of_which_eV": {"spin–orbit": 0.0}}, "adiabatic_electron_affinity": {"eV": {"ωB97M-V": 3.61, "PBE0-D3(BJ)": 3.32, "r²SCAN-D4": 2.96, "B2GP-PLYP-D3(BJ)": 3.13}, "agreement": "They agree on its sign, and span 0.65 eV (18% of ωB97M-V's).", "of_which_eV": {"zero-point": 0.04, "spin–orbit": 0.0}}, "anion's_vertical_detachment_energy": {"eV": {"ωB97M-V": 4.23, "PBE0-D3(BJ)": 3.9, "r²SCAN-D4": 3.42, "B2GP-PLYP-D3(BJ)": 3.64}, "agreement": "They agree on its sign, and span 0.81 eV (19% of ωB97M-V's).", "of_which_eV": {"spin–orbit": 0.0}}, "the_ion's_relaxation_from_the_neutral's_structure_in_ωB97M-V_eV": -0.72, "the_extra_electron's_orbital_in_the_relaxed_anion_in_ωB97M-V": {"percent_on": {"V 3d": 72, "Cl 3p": 17, "O 2p": 6, "beyond the free atoms' filled and partly filled shells": 4}, "rms_radius_Å": 1.4, "without_that_electron_it_is_a": "doublet"}}, "breaking": {"a_threshold_is": "The least energy that an electron has to bring, for two parts at rest in their lowest forms. An ion can appear later than that, since no barrier or rate of breaking is calculated, and attachment happens only at the molecule's resonances, which aren't calculated either. A negative threshold means that the step gives out energy. To break a bond into neutrals or an ion pair, an electron usually has to excite the molecule first, which can take several eV more than the energy given. Only the breaks that are listed were calculated, and another, such as one within a ligand or the loss of H2 or HX, may need less.", "breaks": [{"parts": [{"species": "VCl2(OSiMe3)", "name": "dichloro(trimethylsiloxo)vanadium", "spins": {"VCl2(OSiMe3)": "triplet", "VCl2(OSiMe3)⁺": "doublet", "VCl2(OSiMe3)⁻": "quartet"}, "in_ωB97M-V_eV": {"adiabatic ionisation energy": 8.38, "adiabatic electron affinity": 2.31}}, {"species": "Cl", "name": "chlorine atom", "spins": {"Cl": "doublet", "Cl⁺": "triplet", "Cl⁻": "singlet"}, "in_ωB97M-V_eV": {"adiabatic ionisation energy": 12.99, "adiabatic electron affinity": 3.59}}], "thresholds": [{"bond dissociation energy at 0 K": "VCl3(OSiMe3) → VCl2(OSiMe3) + Cl", "eV": {"ωB97M-V": 3.0, "PBE0-D3(BJ)": 3.15, "r²SCAN-D4": 3.57, "B2GP-PLYP-D3(BJ)": 3.41}, "agreement": "They agree on its sign, and span 0.57 eV (19% of ωB97M-V's).", "of_which_eV": {"zero-point": -0.06, "spin–orbit": -0.04}}, {"dissociative ionisation": "e⁻ + VCl3(OSiMe3) → VCl2(OSiMe3)⁺ + Cl + 2 e⁻", "eV": {"ωB97M-V": 11.38, "PBE0-D3(BJ)": 11.32, "r²SCAN-D4": 11.32, "B2GP-PLYP-D3(BJ)": 11.26}, "agreement": "They agree on its sign, and span 0.12 eV (1% of ωB97M-V's).", "of_which_eV": {"zero-point": -0.05, "spin–orbit": -0.04}, "dissociation_energy_of_VCl3(OSiMe3)⁺_into_these_in_ωB97M-V_eV": 2.88}, {"dissociative ionisation": "e⁻ + VCl3(OSiMe3) → VCl2(OSiMe3) + Cl⁺ + 2 e⁻", "eV": {"ωB97M-V": 15.99, "PBE0-D3(BJ)": 16.12, "r²SCAN-D4": 16.59, "B2GP-PLYP-D3(BJ)": 16.3}, "agreement": "They agree on its sign, and span 0.60 eV (4% of ωB97M-V's).", "of_which_eV": {"zero-point": -0.06, "spin–orbit": -0.01}, "dissociation_energy_of_VCl3(OSiMe3)⁺_into_these_in_ωB97M-V_eV": 7.49}, {"dissociative attachment": "e⁻ + VCl3(OSiMe3) → VCl2(OSiMe3)⁻ + Cl", "eV": {"ωB97M-V": 0.69, "PBE0-D3(BJ)": 1.02, "r²SCAN-D4": 1.62, "B2GP-PLYP-D3(BJ)": 1.25}, "agreement": "They agree on its sign, and span 0.93 eV (135% of ωB97M-V's).", "of_which_eV": {"zero-point": -0.1, "spin–orbit": -0.04}, "dissociation_energy_of_VCl3(OSiMe3)⁻_into_these_in_ωB97M-V_eV": 4.3}, {"dissociative attachment": "e⁻ + VCl3(OSiMe3) → VCl2(OSiMe3) + Cl⁻", "eV": {"ωB97M-V": -0.59, "PBE0-D3(BJ)": -0.37, "r²SCAN-D4": -0.01, "B2GP-PLYP-D3(BJ)": -0.1}, "agreement": "They leave its sign open, as one is within 0.05 eV of zero, and span 0.58 eV (98% of ωB97M-V's).", "of_which_eV": {"zero-point": -0.06, "spin–orbit": 0.0}, "dissociation_energy_of_VCl3(OSiMe3)⁻_into_these_in_ωB97M-V_eV": 3.03}, {"ion pair": "e⁻ + VCl3(OSiMe3) → VCl2(OSiMe3)⁺ + Cl⁻ + e⁻", "eV": {"ωB97M-V": 7.79, "PBE0-D3(BJ)": 7.8, "r²SCAN-D4": 7.75, "B2GP-PLYP-D3(BJ)": 7.75}, "agreement": "They agree on its sign, and span 0.05 eV (1% of ωB97M-V's).", "of_which_eV": {"zero-point": -0.05, "spin–orbit": 0.0}}]}, {"parts": [{"species": "VCl3", "name": "vanadium trichloride", "spins": {"VCl3": "triplet"}, "notes": ["Its ions weren't calculated here."]}, {"species": "OSiMe3", "name": "trimethylsiloxyl radical", "spins": {"OSiMe3": "doublet", "OSiMe3⁺": "singlet", "OSiMe3⁻": "singlet"}, "in_ωB97M-V_eV": {"adiabatic ionisation energy, to OSiMe3⁺ (rearranged)": 5.95, "adiabatic electron affinity": 2.89}, "notes": ["OSiMe3⁺ has 1 stretched or broken Si–C bond (2.78 Å) and 1 new C–O contact at a bonding distance (1.45 Å).", "In the search's def2-SVP, the lowest form with the neutral's bonds is a triplet 3.8 eV higher, which may not be a minimum."]}], "thresholds": [{"bond dissociation energy at 0 K": "VCl3(OSiMe3) → VCl3 + OSiMe3", "eV": {"ωB97M-V": 3.85, "PBE0-D3(BJ)": 3.92, "r²SCAN-D4": 4.23, "B2GP-PLYP-D3(BJ)": 4.43}, "agreement": "They agree on its sign, and span 0.58 eV (15% of ωB97M-V's).", "of_which_eV": {"zero-point": -0.1, "spin–orbit": 0.0}}, {"dissociative ionisation": "e⁻ + VCl3(OSiMe3) → VCl3 + OSiMe3⁺ (rearranged) + 2 e⁻", "eV": {"ωB97M-V": 9.8, "PBE0-D3(BJ)": 9.96, "r²SCAN-D4": 10.37, "B2GP-PLYP-D3(BJ)": 10.32}, "agreement": "They agree on its sign, and span 0.57 eV (6% of ωB97M-V's).", "of_which_eV": {"zero-point": 0.0, "spin–orbit": 0.0}, "dissociation_energy_of_VCl3(OSiMe3)⁺_into_these_in_ωB97M-V_eV": 1.31}, {"dissociative attachment": "e⁻ + VCl3(OSiMe3) → VCl3 + OSiMe3⁻", "eV": {"ωB97M-V": 0.96, "PBE0-D3(BJ)": 1.18, "r²SCAN-D4": 1.46, "B2GP-PLYP-D3(BJ)": 1.46}, "agreement": "They agree on its sign, and span 0.50 eV (52% of ωB97M-V's).", "of_which_eV": {"zero-point": -0.12, "spin–orbit": 0.0}, "dissociation_energy_of_VCl3(OSiMe3)⁻_into_these_in_ωB97M-V_eV": 4.57}]}], "notes": ["Some or all of the channels that give an ion of VCl3 are missing here, and they may need much less than those given."]}, "structures": [{"species": "VCl3(OSiMe3)", "spin": "doublet", "⟨S²⟩_in_ωB97M-V": 0.76, "in_ωB97X-D3(BJ)": {"parts": [{"part": "V", "count": 1, "Hirshfeld_charge_e": 0.42, "Hirshfeld_spin": 0.92}, {"part": "Cl", "count": 2, "distances_Å": {"V–Cl": 2.159}, "Hirshfeld_charge_e": -0.14, "Hirshfeld_spin": 0.04}, {"part": "Cl", "count": 1, "distances_Å": {"V–Cl": 2.14}, "Hirshfeld_charge_e": -0.12, "Hirshfeld_spin": 0.01}, {"part": "OSiMe3", "count": 1, "distances_Å": {"V–O": 1.687}, "Hirshfeld_charge_e": -0.01, "Hirshfeld_spin": -0.01}], "angles_degrees": {"Cl–V–Cl": [105, 109, 110], "Cl–V–O": [105, 109, 118]}, "zero_point_energy_eV": 3.29, "atoms_Å": "V 0.000 0.000 0.000; Cl -0.980 -1.640 1.007; Cl 0.531 1.395 1.555; Cl -1.379 0.912 -1.358; C 2.852 -1.542 1.694; Si 2.674 -1.701 -0.146; C 4.183 -1.113 -1.054; C 2.136 -3.399 -0.663; O 1.417 -0.654 -0.643; H 1.924 -1.835 2.210; H 3.664 -2.196 2.052; H 3.092 -0.507 1.984; H 4.032 -1.154 -2.144; H 5.050 -1.747 -0.806; H 4.431 -0.076 -0.778; H 1.184 -3.668 -0.182; H 2.002 -3.458 -1.755; H 2.891 -4.147 -0.371"}}, {"species": "VCl3(OSiMe3)⁺", "spin": "singlet", "spins_relaxed": ["singlet", "triplet"], "starts_relaxed": {"by the learned potential": 28, "by DFT": 4}, "in_ωB97X-D3(BJ)": {"parts": [{"part": "V", "count": 1, "Hirshfeld_charge_e": 0.52}, {"part": "Cl", "count": 3, "distances_Å": {"V–Cl": 2.074}, "Hirshfeld_charge_e": 0.06}, {"part": "OSiMe3", "count": 1, "distances_Å": {"V–O": 1.61}, "Hirshfeld_charge_e": 0.32}], "angles_degrees": {"Cl–V–Cl": [110], "Cl–V–O": [108, 109]}, "zero_point_energy_eV": 3.302, "atoms_Å": "V 0.000 0.000 0.000; Cl -0.001 1.410 1.521; Cl 0.862 0.797 -1.709; Cl -1.933 -0.632 -0.402; C 2.602 -2.083 2.574; Si 2.089 -2.556 0.868; C 3.354 -2.304 -0.448; C 1.081 -4.092 0.728; O 0.879 -1.265 0.468; H 1.755 -2.107 3.276; H 3.355 -2.805 2.934; H 3.062 -1.084 2.600; H 2.932 -2.450 -1.455; H 4.160 -3.045 -0.316; H 3.811 -1.304 -0.392; H 0.246 -4.098 1.444; H 0.683 -4.228 -0.289; H 1.722 -4.961 0.955"}}, {"species": "VCl3(OSiMe3)⁻", "spin": "triplet", "⟨S²⟩_in_ωB97M-V": 2.01, "spins_relaxed": ["singlet", "triplet"], "starts_relaxed": {"by the learned potential": 28, "by DFT": 4}, "in_ωB97X-D3(BJ)": {"parts": [{"part": "V", "count": 1, "Hirshfeld_charge_e": 0.31, "Hirshfeld_spin": 1.8}, {"part": "Cl", "count": 2, "distances_Å": {"V–Cl": 2.265}, "Hirshfeld_charge_e": -0.3, "Hirshfeld_spin": 0.05}, {"part": "Cl", "count": 1, "distances_Å": {"V–Cl": 2.258}, "Hirshfeld_charge_e": -0.33, "Hirshfeld_spin": 0.05}, {"part": "OSiMe3", "count": 1, "distances_Å": {"V–O": 1.813}, "Hirshfeld_charge_e": -0.36, "Hirshfeld_spin": 0.05}], "angles_degrees": {"Cl–V–Cl": [108, 110, 111], "Cl–V–O": [107, 110, 111]}, "zero_point_energy_eV": 3.251, "atoms_Å": "V 0.000 0.000 0.000; Cl -0.953 -1.790 1.010; Cl 0.459 1.542 1.584; Cl -1.413 0.843 -1.546; C 2.923 -1.553 1.578; Si 2.681 -1.636 -0.277; C 4.296 -1.194 -1.128; C 2.192 -3.379 -0.760; O 1.540 -0.575 -0.766; H 1.992 -1.835 2.096; H 3.727 -2.233 1.907; H 3.179 -0.528 1.891; H 4.178 -1.226 -2.223; H 5.102 -1.893 -0.847; H 4.610 -0.175 -0.851; H 1.232 -3.637 -0.285; H 2.066 -3.460 -1.852; H 2.951 -4.115 -0.443"}}], "notes_on_the_results": {"doubts": ["ωB97M-V lies 0.34 eV outside the other functionals' range for the vertical ionisation energy (and over 0.3 eV for the anion's vertical detachment energy and 1 threshold), so the main value is unsure. In smaller compounds of transition metals where it did so, CCSD(T) usually lay towards the others."]}, "run_times": ["ωB97X-D3(BJ) relaxations of a neutral species, with its vibrations, and its single points in four functionals and with spin–orbit coupling, and its ions at that structure, its Hartree–Fock orbitals and its dipole in small fields, in PySCF, 2 runs (17 to 18 atoms): 3,216 to 3,267 s each on 8 vCPUs (AMD EPYC).", "search over the ions' shapes, conformers and spins, with the learned potential OrbMol-v2, 3 runs (14 to 18 atoms): 63 to 112 s each on 4 vCPUs (AMD EPYC).", "ωB97X-D3(BJ) relaxations of a cation, with its vibrations, and its single points in four functionals and with spin–orbit coupling, in PySCF, 2 runs (17 to 18 atoms): 1,868 to 1,994 s each on 8 vCPUs (Intel Xeon).", "ωB97X-D3(BJ) relaxations of an anion, with its vibrations, and its single points in four functionals and with spin–orbit coupling, in PySCF, 2 runs (17 to 18 atoms): 3,304 to 4,404 s each on 8 vCPUs (AMD EPYC, Intel Xeon).", "search over shapes, conformers and spins, with the learned potential OrbMol-v2 (17 atoms): 63 s on 4 vCPUs (AMD EPYC).", "ωB97X-D3(BJ) relaxations of a neutral species, with its vibrations, and its single points in four functionals and with spin–orbit coupling, and its ions at that structure, its Hartree–Fock orbitals and its dipole in small fields, in PySCF, 2 runs (1 to 14 atoms): 20 to 1,105 s each on 4 vCPUs (AMD EPYC).", "ωB97X-D3(BJ) relaxations of a cation, with its vibrations, and its single points in four functionals and with spin–orbit coupling, in PySCF, 2 runs (1 to 14 atoms): 14 to 470 s each on 4 vCPUs (AMD EPYC).", "ωB97X-D3(BJ) relaxations of an anion, with its vibrations, and its single points in four functionals and with spin–orbit coupling, in PySCF, 2 runs (1 to 14 atoms): 13 to 505 s each on 4 vCPUs (AMD EPYC).", "ωB97X-D3(BJ) relaxations of a neutral species, with its vibrations, and its single points in four functionals and with spin–orbit coupling, in PySCF (4 atoms): 409 s on 4 vCPUs (Intel Xeon)."]}